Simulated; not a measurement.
{"formula": "CoPtCu", "space_group": "P4/nmm", "property": "orbital make-up of the electronic states", "method": {"name": "r²SCAN, with Löwdin's projections of the states", "program": "our DFT code", "known_error": "In our tests on 61 crystals, our DFT code and VASP agreed within 0.05 eV on a centre and 1 point on a share nine times in ten, but another choice of orbitals often changes a share by 10 to 60% of itself, and typically moves a centre by 0.1 eV, or by 0.3 for an early metal's d and 0.7 for a metal's p."}, "notes": ["Our DFT code projects the states on free atoms' orbitals, made orthogonal by Löwdin's method, and our own script averages over energy, so counts and shares are approximate.", "A shell's centre is the mean energy of the middle 80% of its filled states, over all its element's atoms, and its marks are the means around their 10% and 90% points. Its count includes its share of the bonds, so a formally empty shell has one too.", "Energies are from the Fermi level, and states are counted down to −12 eV. A shell may have gaps between its marks, so its centre is a mean and needn't be a level. Weight in a distant band can pull a mark far out, and the centre too.", "Densities of states are of both spins, and are converged to about 5%, except beside narrow peaks and in dips. Those at the Fermi level are averaged over about 0.1 eV, so beside a steep edge they take in its tail.", "The rest of the states lies in shells that aren't named, such as most elements' outer s, or in no orbital, as between the atoms. Most metals' empty p shells aren't projected on, so their neighbours' counts and shares take in part of that weight.", "These states are calculated without spin–orbit coupling, which would split Pt 5d.", "The remaining notes are on the crystal's structure and ground state.", "r²SCAN puts the magnetic metals Cr, Fe and Co too low in energy beside many of their compounds, so one that has been made can seem unstable, most of all where that element is among its competing phases.", "r²SCAN can give a metal moments that are too large, or that the real one lacks, and can choose the wrong order."], "structure": {"origin_choice": 2, "cell": {"a": 2.691, "c": 10.488}, "sites": [["Co", "2c", 0.25, 0.25, 0.0752], ["Pt", "2c", 0.25, 0.25, 0.7526], ["Cu", "2c", 0.25, 0.25, 0.423]], "relaxed_in": "r²SCAN", "starting_structure": "a calculated one from the Alexandria database"}, "values": {"filled_shells": {"Co 3d": {"electrons_per_atom": 7.7, "centre_eV": -2.86, "lower_mark_eV": -5.1, "upper_mark_eV": -0.7}, "Pt 5d": {"electrons_per_atom": 9.1, "centre_eV": -3.63, "lower_mark_eV": -6.1, "upper_mark_eV": -1.0}, "Cu 3d": {"electrons_per_atom": 9.8, "centre_eV": -2.68, "lower_mark_eV": -4.3, "upper_mark_eV": -1.4}}, "states_at_the_fermi_level_per_eV_per_atom": 0.54, "mean_states_per_eV_per_atom_in_ranges_from_the_fermi_level": {"−1.5 to 0 eV": 1.13, "−0.3 to 0 eV": 0.59, "0 to 0.3 eV": 0.61, "0 to 1.5 eV": 0.66}, "shares_at_the_fermi_level_percent": {"Co 3d": 47, "Pt 5d": 24, "Cu 3d": 8, "the rest": 20}, "states_at_the_fermi_level_per_eV_per_atom_of_its_element": {"Co 3d": 0.76, "Pt 5d": 0.39, "Cu 3d": 0.13}}, "ground_state": {"method": "r²SCAN", "program": "our DFT code", "energy_above_hull_meV_per_atom": 60, "magnetic_order": "ferromagnetic"}, "notes_on_the_results": {"notes": ["Within 1.5 eV of the Fermi level the density of states, per eV and atom and averaged over about 0.1 eV, is highest (1.79) at the lower end of that range. Within 1.5 eV of the Fermi level it is lowest (0.33) at the upper end of that range."]}, "run_times": {"this_property": ["Our DFT code, r²SCAN single point with density of states (6 atoms, 676 k-points, 4,032-point k-mesh for the density of states, spin-polarised): 28 s on 16 vCPUs (AMD EPYC)."]}}